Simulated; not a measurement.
{"formula": "FeMo2S4", "space_group": "C2/c", "property": "effective masses", "method": {"name": "r²SCAN without spin–orbit coupling or phonons, as the bare bands' conductivity masses, averaged over each edge's carriers at 300 K", "program": "The DFT code and BoltzTraP2 26.3.1", "known_error": "We have no test on magnets, whose masses depend strongly on the functional."}, "notes": ["A carrier's mass is the harmonic mean over directions.", "The distance to the next band is the least at one k-point, among the states within 0.1 eV of the edge.", "The moments are held in their order, which a real crystal may have lost at 300 K. Another order, even of nearly the same energy, can halve or double a heavy mass.", "Coordinates of k are in the reciprocal axes of the conventional cell.", "The remaining notes are on the crystal's structure and ground state.", "r²SCAN's large moments can open a gap in a chalcogenide or pnictide of Fe, Co or Ni that is really a metal, as FeSe is, though a real gap may also be over twice as wide.", "r²SCAN can choose the wrong magnetic order, or give one to a crystal that really has none.", "r²SCAN puts the magnetic metals Cr, Fe and Co too low in energy beside many of their compounds, so this crystal's energy above the hull may be too high."], "caution": "Some of these results are doubtful; see the notes after them.", "values": {"electron_mass_mₑ": 3.0, "electron_masses_by_direction_mₑ": {"along b": 2.3, "at 16° from the normal to the ab plane": 2.7, "at 16° from a": 4.9}, "electron_density_of_states_mass_mₑ": 4.0, "effective_density_of_conduction_states_at_300_K_per_cm3": 2e+20, "conduction_bottom_at": "zone-boundary point k = (1, 0, 0)", "distance_to_the_next_conduction_band_of_its_spin_eV": 0.0, "hole_mass_mₑ": 1.6, "hole_masses_by_direction_mₑ": {"at 11° from the normal to the bc plane": 0.86, "along b": 2.5, "at 11° from c": 3.1}, "hole_density_of_states_mass_mₑ": 1.6, "effective_density_of_valence_states_at_300_K_per_cm3": 5.2e+19, "valence_top_at": "Γ", "distance_to_the_next_valence_band_of_its_spin_eV": 0.05}, "structure": {"cell": {"a": 11.9, "b": 6.557, "c": 13.024, "beta": 114.92}, "sites": [["Fe", "8f", 0.241, 0.1232, 0.2496], ["Mo", "8f", 0.0897, 0.1512, 0.9923], ["Mo", "8f", 0.0985, 0.4009, 0.4939], ["S", "8f", 0.0177, 0.1283, 0.1344], ["S", "8f", 0.0387, 0.3807, 0.6466], ["S", "8f", 0.2348, 0.133, 0.8872], ["S", "8f", 0.2471, 0.3797, 0.3948]], "relaxed_in": "r²SCAN", "starting_structure": "a measured one from the Crystallography Open Database"}, "ground_state": {"method": "r²SCAN", "program": "dft", "energy_above_hull_meV_per_atom": 69, "magnetic_order": "antiferromagnetic"}, "notes_on_the_results": {"notes": ["HSE06 puts the conduction bottom near k = (0, 0.4, 0), so the electrons' masses may differ from these.", "The gap of these bands, 0.30 eV, is well under HSE06's, 1.11, but HSE06 can overstate the gaps of such compounds, so either may be the nearer.", "The real crystal may be a metal, without these band edges.", "The remaining notes are on the crystal's structure and ground state.", "The crystal's relaxation began in space group Cc with 28 atoms in the primitive cell, and ended within 0.03 Å of the higher symmetry of space group C2/c."]}, "run_times": {"this_property": ["r²SCAN single point with band energies, 6 runs (28 atoms, 100 k-points, spin-polarised): from 97 s (bands at 32 k-points) to 8.2 min (bands at 266 k-points) on 16 vCPUs (AMD EPYC), summing to 28 min.", "BoltzTraP2, band interpolation and Boltzmann transport (28 atoms, 16 bands, 562 irreducible k-points): 20 s on 4 vCPUs (Intel Xeon).", "Together these used 7.6 vCPU-hours."]}}